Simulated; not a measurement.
{"formula": "Hf2Nb3Ge4", "space_group": "Pnma", "property": "electric field gradients and quadrupole couplings", "method": {"name": "r²SCAN", "program": "dft", "known_error": "In our tests on 74 crystals, 83 quadrupole couplings of various elements lay typically 10% from the measured ones, and within 25% four times in five, though small ones can be far off."}, "notes": ["The gradients are for atoms at rest. Vzz is the tensor's principal value of largest size. A coupling is the size of eQVzz/h, for the isotope's tabulated quadrupole moment Q (Stone, IAEA, INDC(NDS)-0833, 2021). A site's number counts its element's sites in the structure's order.", "Spin–orbit coupling is left out, which can move the gradients at and beside Hf. In our tests it moved some heavy elements' by next to nothing, and Bi's in Bi₂Se₃ by over half."], "caution": "Some of these results are doubtful; see the notes after them.", "values": {"sites": {"Hf": {"Vzz_1e21_V_per_m2": 5.4, "asymmetry": 0.52, "isotope": "177Hf", "quadrupole_coupling_size_MHz": 440, "highest_NQR_line_MHz": 91.5}, "Nb1": {"Vzz_1e21_V_per_m2": -3.18, "asymmetry": 0.86, "Vzz_axis": "towards a neighbouring Ge", "isotope": "93Nb", "quadrupole_coupling_size_MHz": 24.6, "highest_NQR_line_MHz": 3.85}, "Nb2": {"Vzz_1e21_V_per_m2": -5.12, "asymmetry": 0.65, "Vzz_axis": "at 78° to its shortest bond (to Ge)", "isotope": "93Nb", "quadrupole_coupling_size_MHz": 39.6, "highest_NQR_line_MHz": 6.37}, "Ge1": {"Vzz_1e21_V_per_m2": 6.46, "asymmetry": 0.35, "isotope": "73Ge", "quadrupole_coupling_size_MHz": 30.6, "highest_NQR_line_MHz": 5.05}, "Ge2": {"Vzz_1e21_V_per_m2": 9.25, "asymmetry": 0.74, "isotope": "73Ge", "quadrupole_coupling_size_MHz": 43.8, "highest_NQR_line_MHz": 6.97}, "Ge3": {"Vzz_1e21_V_per_m2": -8.3, "asymmetry": 0.79, "isotope": "73Ge", "quadrupole_coupling_size_MHz": 39.3, "highest_NQR_line_MHz": 6.21}}}, "structure": {"cell": {"a": 6.803, "b": 13.192, "c": 6.942}, "sites": [["Hf", "8d", 0.0116, 0.0911, 0.1751], ["Nb", "4c", 0.1653, 0.25, 0.507], ["Nb", "8d", 0.1586, 0.6244, 0.3341], ["Ge", "4c", 0.0396, 0.25, 0.888], ["Ge", "4c", 0.3069, 0.25, 0.1505], ["Ge", "8d", 0.1836, 0.0401, 0.5386]], "relaxed_in": "r²SCAN", "starting_structure": "a calculated one from the Materials Project"}, "ground_state": {"method": "r²SCAN", "program": "dft", "energy_above_hull_meV_per_atom": 0, "magnetic_order": "none"}, "notes_on_the_results": {"notes": ["By Löwdin's projections, Nb1's d orbitals hold 4.42 electrons, and dxy + dx²−y² − (dxz + dyz)/2 − dz² is −0.05, with z along the axis of Vzz; Nb2's d orbitals hold 4.46 electrons, and dxy + dx²−y² − (dxz + dyz)/2 − dz² is −0.11, with z along the axis of Vzz. These counts move charge from anions to cations, so they compare only between sites with like neighbours, and to about 0.03 electron. A positive imbalance makes Vzz more positive, but uneven p orbitals, which aren't counted, often outweigh it.", "At Hf, Ge1, Ge2 and Ge3, a coarser mesh of k-points may change the gradient by up to a quarter, or by 0.04 × 10²¹ V/m² where it is small.", "Where the asymmetry is near 1, Vzz's sign and axis say little."]}, "run_times": {"this_property": ["r²SCAN single point with electric field gradients, 2 runs (36 atoms): 42 s (90 k-points) and 53 s (180 k-points) on 16 vCPUs (AMD EPYC).", "r²SCAN single point (36 atoms, 144 k-points): 95 s on 16 vCPUs (AMD EPYC).", "Together these used 51 vCPU-minutes."]}}